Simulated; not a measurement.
{"formula": "BaAg(CO3)2", "space_group": "C2/c", "property": "electric field gradients and quadrupole couplings", "method": {"name": "r²SCAN", "program": "dft", "known_error": "In our tests on 74 crystals, none a known magnet or with a U, 83 quadrupole couplings lay typically 10% from the measured ones, but small ones can be far off, and in four salts with nearly degenerate d orbitals Fe's Mössbauer splittings were mostly 1.6 to 3 times too large."}, "notes": ["The gradients are for atoms at rest. Vzz is the tensor's principal value of largest size. A coupling is the size of eQVzz/h, for the isotope's tabulated quadrupole moment Q (Stone, IAEA, INDC(NDS)-0833, 2021). A site's number counts its element's sites in the structure's order.", "The gradients are those of the magnetic state, whose order, uneven filling of the orbitals or slight distortion can give a site a gradient or an asymmetry that the structure's symmetry forbids. Where it makes a site's atoms differ, the largest is given. An NQR line leaves out the hyperfine field of that order, which would split it.", "The remaining notes are on the crystal's structure and ground state.", "r²SCAN can choose the wrong magnetic order, or give one to a crystal that really has none."], "caution": "Some of these results are doubtful; see the notes after them.", "structure": {"cell": {"a": 8.801, "b": 9.306, "c": 6.507, "beta": 104}, "sites": [["Ag", "4e", 0, 0.1065, 0.25], ["Ba", "4e", 0, 0.6662, 0.25], ["C", "8f", 0.2224, 0.3682, 0.3239], ["O", "8f", 0.1383, 0.5775, -0.0655], ["O", "8f", 0.1383, 0.0863, 0.6731], ["O", "8f", 0.1776, 0.2566, 0.201]], "relaxed_in": "r²SCAN", "starting_structure": "a calculated one from the Alexandria database"}, "values": {"sites": {"Ag": {"Vzz_1e21_V_per_m2": -6.23, "asymmetry": 0.02}, "Ba": {"Vzz_1e21_V_per_m2": -8.86, "asymmetry": 0.96, "isotope": "137Ba", "quadrupole_coupling_size_MHz": 50.6, "highest_NQR_line_MHz": 28.9}, "C": {"Vzz_1e21_V_per_m2": 2.84, "asymmetry": 0.32}, "O1": {"Vzz_1e21_V_per_m2": -12.7, "asymmetry": 0.79, "Vzz_axis": "at 89° to its shortest bond (to C)", "isotope": "17O", "quadrupole_coupling_size_MHz": 7.87, "highest_NQR_line_MHz": 2.15}, "O2": {"Vzz_1e21_V_per_m2": 12.3, "asymmetry": 0.87, "Vzz_axis": "towards a neighbouring C", "isotope": "17O", "quadrupole_coupling_size_MHz": 7.64, "highest_NQR_line_MHz": 2.06}, "O3": {"Vzz_1e21_V_per_m2": 11.4, "asymmetry": 0.37, "Vzz_axis": "at 13° to its shortest bond (to C)", "isotope": "17O", "quadrupole_coupling_size_MHz": 7.04, "highest_NQR_line_MHz": 2.06}}}, "ground_state": {"method": "r²SCAN", "program": "dft", "energy_above_hull_meV_per_atom": 34, "magnetic_order": "antiferromagnetic"}, "notes_on_the_results": {"notes": ["By Löwdin's projections, O1's p orbital along the axis of Vzz holds 1.81 electrons, and the two across it 1.52 each on average; O2's p orbital along the axis of Vzz holds 1.44 electrons, and the two across it 1.72 each on average; O3's p orbital along the axis of Vzz holds 1.43 electrons, and the two across it 1.69 each on average. These counts move charge from anions to cations, so they compare only between sites with like neighbours, and to about 0.03 electron. In our tests such counts followed large changes of a gradient, but not always those of about 10%.", "Where the asymmetry is near 1, Vzz's sign and axis say little.", "The remaining notes are on the crystal's structure and ground state.", "The crystal's relaxation moved far from the starting structure.", "Without a U, the gap in r²SCAN of a compound with moments on an open d shell can be several times too narrow."]}, "run_times": {"this_property": ["r²SCAN single point with electric field gradients (40 atoms, 80 k-points, spin-polarised): 39 s on 16 vCPUs (AMD EPYC).", "r²SCAN single point (40 atoms, 80 k-points, spin-polarised): 62 s on 16 vCPUs (AMD EPYC).", "Together these used 27 vCPU-minutes."]}}